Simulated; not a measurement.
{"formula": "Sb3AsS6", "space_group": "Pmc2_1", "property": "Seebeck coefficient against doping and temperature", "of": {"carriers": "holes"}, "method": {"name": "Boltzmann equation at a constant relaxation time, on r²SCAN's bands with spin–orbit coupling and without rVV10", "program": "The DFT code and BoltzTraP2 26.3.1", "known_error": "In our only tests with gaps over 1 eV in r²SCAN, on three oxides and TiCoSb, whose gaps reach 2.2 eV, it fell short of all 14 measured coefficients, typically by a third. Our checks add no k-points between the lines that a note describes, so a value can occasionally be off by several times what they show, above all where many bands cross near an edge, as in a supercell."}, "notes": ["Each mass is that of one parabolic band with as many holes and the same conductivity or Seebeck coefficient. Those are of the holes alone, and count the undoped crystal's own among them.", "The values without an axis are for grains of all orientations side by side.", "While one sign of carrier conducts, the coefficient depends on how the relaxation time changes with energy, and not on its length. The second set of values has scattering in proportion to the density of states, which in doped crystals missed measurements by more, nearly always falling short, and sometimes had the wrong sign.", "Doping only moves the Fermi level in the static crystal's bands, which is crude at 10²¹ per cm³. Phonon drag and polarons are left out, and whether the crystal can be so doped or so heated isn't calculated.", "The remaining notes are on the crystal's structure and ground state.", "Without spin–orbit coupling, a narrow gap in r²SCAN+rVV10 of a compound of Sb, Te, Hg or Tl can be too wide as well as too narrow."], "caution": "Some of these results are doubtful; see the notes after them.", "structure": {"cell": {"a": 3.766, "b": 11.061, "c": 11.528}, "sites": [["Sb", "2a", 0, 0.0827, 0], ["Sb", "2a", 0, 0.2861, 0.3198], ["Sb", "2b", 0.5, 0.2232, 0.6129], ["As", "2b", 0.5, 0.4296, 0.9162], ["S", "2a", 0, 0.0628, 0.6706], ["S", "2a", 0, 0.3148, 0.8452], ["S", "2a", 0, 0.3834, 0.512], ["S", "2b", 0.5, 0.1324, 0.4167], ["S", "2b", 0.5, 0.1965, 0.0947], ["S", "2b", 0.5, 0.4495, 0.257]], "relaxed_in": "r²SCAN+rVV10", "starting_structure": "a calculated one from the Materials Project"}, "values": {"net_doping_per_cm3": [1e+18, 1e+19, 1e+20, 1e+21], "seebeck_coefficient_microvolt_per_K": {"300 K": [631, 433, 237, 56], "600 K": [699, 501, 303, 118], "900 K": [334, 544, 354, 169]}, "seebeck_coefficient_with_scattering_by_density_of_states_microvolt_per_K": {"300 K": [591, 393, 200, 44], "600 K": [666, 470, 273, 91], "900 K": [-330, 470, 317, 129]}, "seebeck_coefficient_by_axis_microvolt_per_K": {"a": {"300 K": [664, 465, 268, 78], "600 K": [725, 527, 329, 135], "900 K": [267, 559, 370, 176]}, "b": {"300 K": [622, 423, 225, 20], "600 K": [674, 476, 277, 89], "900 K": [466, 529, 336, 161]}, "c": {"300 K": [589, 391, 194, 8], "600 K": [651, 453, 255, 72], "900 K": [487, 506, 312, 139]}}, "conductivity_over_relaxation_time_1e18_per_ohm_m_s": {"300 K": [0.017, 0.17, 1.6, 12], "600 K": [0.013, 0.13, 1.3, 10], "900 K": [0.017, 0.11, 1.1, 9.5]}, "conductivity_over_relaxation_time_by_axis_1e18_per_ohm_m_s": {"a": {"300 K": [0.022, 0.22, 2.3, 23], "600 K": [0.022, 0.22, 2.2, 21], "900 K": [0.034, 0.21, 2.1, 20]}, "b": {"300 K": [0.013, 0.13, 1.3, 7.5], "600 K": [0.0089, 0.089, 0.86, 5.8], "900 K": [0.009, 0.067, 0.66, 5.2]}, "c": {"300 K": [0.014, 0.14, 1.3, 5.3], "600 K": [0.0079, 0.078, 0.73, 4.2], "900 K": [0.0069, 0.053, 0.51, 3.7]}}, "undoped_seebeck_coefficient_microvolt_per_K": {"600 K": -531, "900 K": -369}, "undoped_seebeck_coefficient_with_scattering_by_density_of_states_microvolt_per_K": {"600 K": -850, "900 K": -576}, "undoped_seebeck_coefficient_by_axis_microvolt_per_K": {"a": {"600 K": -630, "900 K": -430}, "b": {"600 K": -340, "900 K": -184}, "c": {"600 K": null, "900 K": -136}}, "undoped_conductivity_over_relaxation_time_1e18_per_ohm_m_s": {"600 K": 0.00039, "900 K": 0.018}, "undoped_conductivity_over_relaxation_time_by_axis_1e18_per_ohm_m_s": {"a": {"600 K": 0.00085, "900 K": 0.041}, "b": {"600 K": 0.00019, "900 K": 0.0074}, "c": {"600 K": 0.00012, "900 K": 0.005}}, "undoped_carriers_of_each_sign_per_cm3": {"600 K": 6300000000000000.0, "900 K": 3.4e+17}, "fermi_level_below_the_valence_band_top_eV": {"300 K": [-0.13, -0.07, -0.01, 0.1], "600 K": [-0.32, -0.2, -0.07, 0.08], "900 K": [-0.51, -0.34, -0.16, 0.05]}, "conductivity_mass_in_electron_masses": {"300 K": [1.7, 1.7, 1.7, 2.3], "600 K": [2.2, 2.2, 2.2, 2.7], "900 K": [2.6, 2.6, 2.6, 3.0]}, "seebeck_mass_in_electron_masses": {"300 K": [2.9, 2.9, 2.8, 1.9], "600 K": [2.5, 2.5, 2.4, 2.2], "900 K": [2.4, 2.4, 2.4, 2.4]}, "highest_power_factor_over_relaxation_time_1e10_W_per_m_K2_s": {"300 K": 10, "600 K": 17, "900 K": 27}, "doping_at_that_power_factor_per_cm3": {"300 K": 2e+20, "600 K": 4e+20, "900 K": 1e+21}, "seebeck_coefficient_at_that_power_factor_microvolt_per_K": {"300 K": 174, "600 K": 178, "900 K": 169}, "gap_of_these_bands_eV": 1.04}, "ground_state": {"method": "r²SCAN+rVV10", "program": "dft", "energy_above_hull_meV_per_atom": 20, "magnetic_order": "none"}, "notes_on_the_results": {"notes": ["The undoped crystal's own electrons and holes change the coefficient by 10 μV/K or more up to 10¹⁸ per cm³ at 900 K, and the second set's often at heavier doping and lower temperature too. Those values hang on the gap, and on giving electrons and holes the same relaxation time. r²SCAN usually makes a gap too narrow. HSE06 gives these bands a gap of 1.42 eV.", "The bands have a gap of 1.04 eV, against a gap of 1.05 eV without spin–orbit coupling.", "Within 0.3 eV of their top, the valence bands have maxima at the zone-boundary point k = (0, 0, 0.5) (one valley, shared by 2 bands), at the zone-boundary point k = (0, 0.5, 0) (one valley, 0.01 eV lower), at the zone-boundary point k = (0, 0.5, 0) (one valley, 0.05 eV lower), at a point near k = (0.03, 0.03, 0.17) (one valley, in one spin–orbit branch, 0.17 eV lower) and further off at other points. Here k is in the reciprocal axes of the conventional cell. Valleys with a barrier of under 15 meV between them count as one. Where the coupling parts the spins, a valley that is named for a point may lie beside it. Where two bands cross, the interpolation can make the crossing look like a valley.", "The sums count the calculated bands' states within 1.2 eV of the band edges, with BoltzTraP2's limit on the Fermi function's argument (fd._FD_XMAX) set to 60. For the second set, our script finds the mean squared velocity at each energy in bins of 0.005 meV, on up to eight randomly shifted k-meshes.", "BoltzTraP2 interpolated the bands from 200 k-points that symmetry leaves distinct, and misses further points near the edges by about 2 meV. The crystal's lattice planes lie up to 11.5 Å apart, so each k-point near a band edge was put on a line of 12 across the zone, at right angles to those planes. As a check, the sums were repeated with lines of half as many, and with a Fourier series that is smoother from one line to the next, each time with other random shifts. That changes the given tables of Seebeck coefficients and conductivities by 5% or less, with a coefficient's size taken as at least 86 μV/K and at most 500. Any that it changes by over 5%, or doesn't give, is null, as is an axis's coefficient wherever its conductivity is. So is any mass or power factor that rests on one, or itself changes by over 10%, or whose best doping isn't settled.", "The undoped values hang on the gap, and the coefficient above all on the assumption that electrons and holes have the same relaxation time. At 600 K they hold only for a perfect crystal, since a real one's defects can outnumber so few carriers. At 300 K so few carriers cross the gap that they aren't given.", "The highest power factor is sought among the dopings of 10¹⁷ to 10²¹ per cm³ that give the coefficient the carriers' own sign, and leave the Fermi level within 0.5 eV of the gap. At 900 K it is still rising at one of those limits."]}, "run_times": {"this_property": ["r²SCAN single point, 2 runs (20 atoms): 19 s (20 k-points) and 45 s (90 k-points) on 4 vCPUs (Intel Xeon).", "r²SCAN single point with band energies (20 atoms, 20 k-points, bands at 60 k-points): 15 s on 16 vCPUs (AMD EPYC).", "r²SCAN single point with band energies, 2 runs (20 atoms, 20 k-points): 26 s (bands at 26 k-points) and 27 s (bands at 19 k-points) on 4 vCPUs.", "r²SCAN+SOC single point with band energies, 3 runs (20 atoms, 20 k-points): from 32 s (bands at 24 k-points) to 80 s (bands at 73 k-points) on 16 vCPUs (AMD EPYC), summing to 2.7 min.", "r²SCAN+SOC single point with band energies (20 atoms, 20 k-points, bands at 95 k-points): 1.7 min on 16 vCPUs (Intel Xeon).", "BoltzTraP2, band interpolation and Boltzmann transport, 3 runs (20 atoms, 30 bands): from 18 s (127 irreducible k-points) to 31 s (200 irreducible k-points) on 4 vCPUs (AMD EPYC), summing to 74 s.", "BoltzTraP2, band interpolation and search for valleys (20 atoms, 30 bands, 111 irreducible k-points): 2 s on 4 vCPUs (AMD EPYC).", "Together these used 88 vCPU-minutes."]}}